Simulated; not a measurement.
{"formula": "BiCuCr2O8", "space_group": "I-4m2", "property": "band gap under pressure", "method": {"name": "r²SCAN+U (U = 1 eV on Cr), from cells of slightly less and more volume with the shape and atoms relaxed, at 0 K", "program": "dft", "known_error": "In our tests of r²SCAN on nine mostly stiff crystals without moments, the gap's dE/d ln V was on average 1.0 eV from the measured one and its dE/dP 7 meV per GPa, though a soft crystal's error per GPa can be many times that."}, "notes": ["The slopes leave out spin–orbit coupling, which can change them.", "The remaining notes are on the crystal's structure and ground state.", "r²SCAN binds monovalent Cu in oxides too weakly against divalent Cu and the metal, by about 0.1 eV for each Cu atom in our test against measurement. So it makes Cu₂O unstable against CuO and Cu, though the real one is stable.", "In our tests on oxides, the gap in r²SCAN with a U missed measured ones by 0.5 eV on average, and was about as often too wide as too narrow."], "caution": "Some of these results are doubtful; see the notes after them.", "values": {"gap_slope_with_pressure_meV_per_GPa": -5.3, "gap_slope_with_log_volume_eV": 0.5, "least_direct_gap_slope_with_log_volume_eV": 0.33, "hydrostatic_bulk_modulus_GPa": 94.6}, "structure": {"cell": {"a": 7.009, "c": 6.338}, "sites": [["Bi", "2a", 0, 0, 0], ["Cu", "2c", 0, 0.5, 0.25], ["Cr", "2b", 0, 0, 0.5], ["Cr", "2d", 0, 0.5, 0.75], ["O", "8i", 0.1882, 0, 0.6612], ["O", "8i", 0.3158, 0, 0.0917]], "relaxed_in": "r²SCAN+U (U = 1 eV on Cr)", "starting_structure": "a calculated one from the Alexandria database"}, "ground_state": {"method": "r²SCAN+U", "program": "dft", "energy_above_hull_meV_per_atom": 96, "band_gap_eV": 0.5, "band_gap_with_spin_orbit_eV": 0.4, "magnetic_order": "none"}, "notes_on_the_results": {"notes": ["With 2% less and more volume (steps of 0.02 in ln V), and the shape and atoms relaxed, the pressure changes by +2.00 and −1.78 GPa, which is a bulk modulus of 94.6 GPa. Each 1% of volume changes a by 0.42% and c by 0.16%.", "The r²SCAN+U gap changes by −12 meV when squeezed and by +8 meV when stretched, so dE/d ln V is 0.50 eV and dE/dP is −5.3 meV per GPa.", "The least direct gap changes by −7 meV when squeezed and by +6 meV when stretched, so its dE/d ln V is 0.33 eV and its dE/dP is −3.5 meV per GPa.", "Its elastic constants didn't settle whether the structure is mechanically stable, and these results are for it with its symmetry kept.", "A slope of under 1 eV in the volume is within the method's error, so even its sign is unsure."]}, "run_times": {"this_property": ["r²SCAN+U relaxation in a fixed cell, 5 runs (12 atoms, 256 k-points): from 5 s (1 step) to 20 s (4 steps) on 16 vCPUs, summing to 49 s.", "r²SCAN+U single point with band energies, 3 runs (12 atoms, 256 k-points, bands at 40 k-points): 30 to 33 s each on 4 vCPUs (Intel Xeon), summing to 95 s.", "Together these used 19 vCPU-minutes."]}}